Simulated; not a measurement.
{"formula": "Ba2Rh3PdSn4", "space_group": "P-4m2", "property": "Mössbauer parameters", "of": {"nucleus": "119Sn"}, "method": {"name": "r²SCAN", "program": "dft", "known_error": "In our tests its isomer shifts missed 27 measured ones by 0.12 mm/s on average, and its splittings were typically a quarter off, and too large for tin(II)."}, "notes": ["The parameters are for atoms at rest. Velocities are for the γ ray of 23.87 keV. The splitting has the sign of eQVzz, for the excited level's tabulated quadrupole moment Q of −132 mb (Stone, IAEA, INDC(NDS)-0833, 2021). A site's number counts its element's sites in the structure's order.", "The isomer shift is against CaSnO₃ or SnO₂, from the density at the nucleus by a straight line that is fitted to the measured shifts of 27 sites. How well it ranks similar crystals hasn't been tested.", "Spin–orbit coupling is left out, which can move the gradients at and beside Sn. In our tests it moved some heavy elements' by next to nothing, and Bi's in Bi₂Se₃ by over half.", "Where the asymmetry is near 1, the signs and Vzz's axis say little."], "structure": {"cell": {"a": 4.732, "c": 10.572}, "sites": [["Ba", "2g", 0, 0.5, 0.2437], ["Rh", "1a", 0, 0, 0], ["Rh", "2g", 0, 0.5, 0.6249], ["Pd", "1b", 0.5, 0.5, 0], ["Sn", "1c", 0.5, 0.5, 0.5], ["Sn", "1d", 0, 0, 0.5], ["Sn", "2g", 0, 0.5, 0.8801]], "relaxed_in": "r²SCAN", "starting_structure": "a calculated one from the Alexandria database"}, "values": {"sites": {"Sn1": {"isomer_shift_mm_per_s": 1.87, "quadrupole_splitting_mm_per_s": 0.57, "Vzz_1e21_V_per_m2": -6.91, "asymmetry": 0, "Vzz_axis": "along c"}, "Sn2": {"isomer_shift_mm_per_s": 1.87, "quadrupole_splitting_mm_per_s": 0.65, "Vzz_1e21_V_per_m2": -7.89, "asymmetry": 0, "Vzz_axis": "along c"}, "Sn3": {"isomer_shift_mm_per_s": 1.84, "quadrupole_splitting_mm_per_s": -0.6, "Vzz_1e21_V_per_m2": 6.29, "asymmetry": 0.97, "Vzz_axis": "at right angles to c"}}, "mean_isomer_shift_mm_per_s": 1.85}, "ground_state": {"method": "r²SCAN", "program": "dft", "energy_above_hull_meV_per_atom": 31, "magnetic_order": "none"}, "notes_on_the_results": {"notes": ["By Löwdin's projections, Sn1's valence shell holds 1.37 s and 2.57 p electrons, of which the p orbital along the axis of Vzz holds 0.92 electrons, and the two across it 0.82 each on average; Sn2's valence shell holds 1.37 s and 2.56 p electrons, of which the p orbital along the axis of Vzz holds 0.93 electrons, and the two across it 0.82 each on average; Sn3's valence shell holds 1.36 s and 2.67 p electrons, of which the p orbital along the axis of Vzz holds 0.88 electrons, and the two across it 0.90 each on average. These counts move charge from anions to cations, so they compare only between sites with like neighbours, and to about 0.03 electron. In our tests an imbalance of under 0.2 electron followed the gradient poorly. In a few test crystals an s electron was worth about +3.6 mm/s of shift, and a p electron −0.4."]}, "run_times": {"this_property": ["r²SCAN single point with electric field gradients (10 atoms, 1,620 k-points): 32 s on 16 vCPUs (AMD EPYC).", "r²SCAN single point with electric field gradients (10 atoms, 768 k-points): 50 s on 4 vCPUs (AMD EPYC).", "r²SCAN single point (10 atoms, 384 k-points): 42 s on 4 vCPUs (AMD EPYC).", "Together these used 15 vCPU-minutes."]}}